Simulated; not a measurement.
{"formula": "Na4Sc3MoO8", "space_group": "R-3m", "property": "band gap", "method": {"name": "HSE06, without phonons or spin–orbit coupling", "program": "dft", "known_error": "In our one test on a magnet of a 4d or 5d metal HSE06's gap was about 2 eV wider than the measured one, and in 44 magnetic insulators of 3d metals it missed by 0.7 eV on average."}, "notes": ["Excitations within a partly filled d shell can absorb light far below this gap.", "An atomic sphere holds only a third to three quarters of a 4d or 5d ion's spin.", "The remaining notes are on the crystal's structure and ground state.", "The gap in r²SCAN+U may be too narrow, but a U on Mo or W can also open a gap in a crystal that is really a metal.", "r²SCAN+U can choose the wrong magnetic order, or give one to a crystal that really has none."], "caution": "Some of these results are doubtful; see the notes after them.", "structure": {"cell": {"a": 6.319, "c": 16.183}, "sites": [["Na", "3a", 0, 0, 0], ["Na", "9e", 0.5, 0, 0], ["Sc", "9d", 0.5, 0, 0.5], ["Mo", "3b", 0, 0, 0.5], ["O", "6c", 0, 0, 0.2349], ["O", "18h", 0.1644, 0.8356, 0.0975]], "relaxed_in": "r²SCAN+U (U = 2.7 eV on Mo)", "starting_structure": "a calculated one from the Alexandria database"}, "values": {"band_gap_eV": 2.99, "gap_type": null, "least_direct_gap_eV": null, "sizes_of_the_largest_moments_within_atomic_spheres_μB": {"Mo": 1.72}}, "ground_state": {"method": "r²SCAN+U", "program": "dft", "energy_above_hull_meV_per_atom": 0, "band_gap_eV": 2.98, "magnetic_order": "antiferromagnetic"}, "notes_on_the_results": {"notes": ["Whether the gap is direct is left open, since the calculated cell, of 32 atoms, is nearly 8 copies of a smaller one, whose bands it folds together.", "HSE06 can hold up moments and open a false gap in a compound of a 4d or 5d metal that is really a metal, as many ruthenates and molybdates are."]}, "run_times": {"this_property": ["HSE06 single point with band energies (32 atoms, 24 k-points, bands at 6 k-points, spin-polarised): 69 s on 16 vCPUs (AMD EPYC).", "PBEsol+U single point (32 atoms, 8 k-points, spin-polarised): 16 s on 4 vCPUs (Intel Xeon).", "HSE06 single point (32 atoms, 24 k-points, spin-polarised): 62 s on 16 vCPUs (Intel Xeon).", "Together these used 36 vCPU-minutes."]}}